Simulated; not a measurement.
{"formula": "YSe", "space_group": "Fm-3m", "property": "pair of antisites", "of": {"defect": "Se and Y on each other's sites", "charge": 0}, "method": {"name": "r²SCAN supercell, relaxed in a fixed cell", "program": "dft", "known_error": "It wasn't checked against measurement; in our tests larger cells changed it by up to 0.52 eV, and may change it by more where the two atoms aren't neighbours or leave their sites."}, "notes": ["Two nearby atoms of unlike elements, from among Se and Y, were exchanged in a supercell of 54 atoms that repeats every 12.2 Å, and all atoms were relaxed in the fixed cell."], "structure": {"cell": {"a": 5.76}, "sites": [["Y", "4a", 0, 0, 0], ["Se", "4b", 0.5, 0.5, 0.5]], "relaxed_in": "r²SCAN", "starting_structure": "a measured one from the Crystallography Open Database"}, "values": {"energy_to_exchange_two_nearby_atoms_eV": 8.32}, "ground_state": {"method": "r²SCAN", "program": "dft", "energy_above_hull_meV_per_atom": 0, "magnetic_order": "none"}, "notes_on_the_results": {"notes": ["The cheapest pair that stays exchanged is Se–Y (4.99 Å), whose exchange takes 8.32 eV.", "The mean distance to the atoms that were nearest to each site goes from 2.88 to 3.14 Å with Y on Se's site (6 Y, which end at 2.86 to 3.43 Å) and from 2.88 to 3.34 Å with Se on Y's site (6 Se, which end at 2.95 to 3.73 Å). Those atoms are each site's nearest before the swap, and needn't be so afterwards. The distances that shorten by 0.4 Å or more, to under 3.6 Å, are 3 Se–Y from 4.07 to 2.78 Å, 3 Y–Y from 4.07 to 3.54 Å and 3 Se–Y from 4.07 to 3.07 Å. In all, 1 Se and 1 Y move by 1.1 to 1.3 Å.", "One Se lies 7.1 Å away, about as far as the supercell reaches, yet its bond to one Y, which is 5.0 Å from the defect, goes from 2.88 to 2.73 Å. So the distortion may be that of the defect and its copies together, and a lone one's may differ. A learned potential (PET-OMat) gave DFT its first guess. It also pushed the atoms around this pair to look for other minima, and the lowest that it reached in that way went back in DFT. Se–Y (2.88 Å) doesn't count, since on relaxing one of the two atoms goes back to its own site. The relaxation kept any symmetry that the pair has, which may be all that stops its atoms from going back."]}, "run_times": {"this_property": ["The learned potential PET-OMat, relaxations of a supercell with an antisite pair, 2 runs (54 atoms, 1 defect position): 20 to 57 s each on 16 vCPUs (Intel Xeon).", "r²SCAN relaxation in a fixed cell, 4 runs (54 atoms, 16 k-points): from 42 s (6 steps) to 3.3 min (18 steps) on 16 vCPUs (AMD EPYC), summing to 6.5 min.", "r²SCAN single point, 2 runs (2 atoms): 4 s (432 k-points) and 6 s (15×15×15 k-mesh) on 4 vCPUs (AMD EPYC).", "r²SCAN single point (54 atoms, 5×5×5 k-mesh): 4.1 min on 16 vCPUs (Intel Xeon).", "Together these used 3.2 vCPU-hours.", "Its runs, timed or not, include those on the perfect crystal."]}}